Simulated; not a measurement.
{"formula": "CaSi3", "space_group": "I4/mmm", "property": "optical response and colour of a metal", "method": {"name": "r²SCAN", "program": "dft", "known_error": "In our tests on 21 metals, its reflectance near 633 nm missed the measured one by 4 percentage points in the median, but by 19 to 28 in copper, TiN and AuAl₂, and in an earlier test by 38 in VN."}, "notes": ["The spectrum is that of independent particles, without local fields or spin–orbit coupling. The free electrons' damping isn't calculated, but taken as 0.1 eV. The transitions between bands are smeared by 0.1 eV, and their lifetimes, which would smooth peaks and dips, are left out.", "A reflectance is a flat surface's at normal incidence, and the colour is that of its mirror reflection in daylight. They and ε are means over polarisations. The film is free-standing and has that mean ε, and the sunlight is AM1.5G. The sphere is far smaller than the wavelength, and a value for a range is a mean over photon energy. The dip is the lowest clear local minimum from 390 to 750 nm, and its place is only rough.", "The lowest plasmon is taken as the first energy at which ε₁ rises through zero with an ε₂ under 2, or under 5 if that zero is sharp. The strongest peak of energy loss can lie far higher. Over 8 eV ε₁ often grazes zero, so the plasmon can be many eV wide, and another zero could have counted. Its energy hasn't been tested against measurement."], "structure": {"cell": {"a": 7.215, "c": 11.397}, "sites": [["Ca", "4d", 0, 0.5, 0.25], ["Ca", "4e", 0, 0, 0.177], ["Si", "8i", 0.3353, 0, 0], ["Si", "16m", 0.188, 0.188, 0.3959]], "relaxed_in": "r²SCAN", "starting_structure": "a calculated one from the Materials Project"}, "values": {"unscreened_plasma_energy_of_free_electrons_eV": 4.58, "least_unscreened_plasma_energy_over_polarisations_eV": 2.94, "polarisation_of_plasmon_and_onset": "across c", "lowest_plasmon_eV": 15.61, "interband_onset_eV": null, "reflectance_percent": {"450 nm": 55, "550 nm": 59, "633 nm": 62, "650 nm": 62}, "permittivity_at_633_nm": {"ε1": -3.7, "ε2": 23}, "dip_in_reflectance": {"wavelength_nm": 480, "reflectance_percent": 52}, "interband_ε2": {"0.5 eV": 119, "0.75 eV": 51, "1 eV": 35, "1.25 eV": 28, "1.5 eV": 26, "2 eV": 23, "3 eV": 19, "5 eV": 7.9}, "plasmonic_quality_−ε1/ε2_at_633_nm": 0.16, "colour_CIELAB": {"L*": 81, "a*": 3, "b*": 4, "C*": 5}, "sunlight_absorbed_by_an_opaque_piece_percent": 37, "daylight_through_a_10_nm_film_percent": 22, "width_of_hyperbolic_range_eV": 0.0, "absorption_of_a_small_sphere_in_water_um2_per_um3": {"400 to 700 nm": 12, "700 to 1350 nm": 3.9}, "mean_interband_ε2_from_800_to_2500_nm": 45}, "ground_state": {"method": "r²SCAN", "program": "dft", "energy_above_hull_meV_per_atom": 163, "magnetic_order": "none"}, "notes_on_the_results": {"notes": ["The free electrons' plasma energy is 4.58 eV (5.2 across c and 2.9 along c). The plasmon is given for light polarised across c, where the crystal conducts best. With the transitions between bands, the lowest plasmon lies at 15.61 eV, where that polarisation's ε₁ rises through zero and ε₂, with the free electrons' part, is 0.11.", "For light polarised across c, the ε₂ of the transitions between bands is already over 1 at 0.3 eV, the lowest energy that is looked at, so no onset is given. A clear window, in which it stays under 1 just above the plasmon, is looked for only where the plasmon lies under 5 eV.", "At 633 nm, by axis, ε is −12 + 23i across c and 14 + 24i along c. Depending on the polarisation, it reflects 68% across c and 51% along c, a contrast of 16 points by the unrounded values.", "The absorption of a small sphere of it in water has no strong, clear peak between 0.5 and 5 eV, but rises to 57 μm² per μm³ by 5 eV. The sphere's plasmon needs ε₁ near −3.5 and a small ε₂.", "From 0.78 eV to 3.53 eV, ε₁ is negative for one polarisation and positive for another. But to count as hyperbolic it has to be larger in size than ε₂ in both, and no such range is 0.05 eV wide. Within that stretch it comes nearest at 1.04 eV, where ε is −39 + 44i across c and 13 + 19i along c."]}, "run_times": {"this_property": ["r²SCAN single point with independent-particle optics (16 atoms, 200 k-points, 107 empty bands): 18 min on 4 vCPUs (AMD EPYC)."]}}